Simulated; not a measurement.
{"property": "capture of carriers at a defect's level", "host": "Hf₀.₅Zr₀.₅O₂ in hafnia's polar orthorhombic form, with Hf and Zr in alternate (001) planes", "formula": "HfZrO4", "space_group": "Pc", "defect": "Al on a site of Zr next to Al on a site of Zr", "symbol": "Al_Zr–Al_Zr", "level": "(0/-1)", "series": ["Capture at the levels of Al_Zr–Al_Zr in Hf₀.₅Zr₀.₅O₂ in hafnia's polar orthorhombic form, with Hf and Zr in alternate (001) planes", "Capture at the (0/-1) level of Al_Zr in Hf₀.₅Zr₀.₅O₂ in hafnia's polar orthorhombic form, with Hf and Zr in alternate (001) planes, alone and with a neighbouring defect"], "method": "Every value is calculated by DFT, and not measured, in our plane-wave PAW DFT code. Each is under its method's name: the screened hybrid HSE06; DD-r²SCAN, which is r²SCAN with a share of 1/ε∞ = 0.205 of unscreened exact exchange; the middle-range hybrid HISS; or plain r²SCAN, whose gap is too narrow. The cell has 144 sites, on r²SCAN's lattice, with one mean-value k-point and smooth cutoffs centred on 510 eV (HSE06 and HISS) and 540 eV (DD-r²SCAN and r²SCAN). Each charge's start came from a search of many sites, shapes and spins in r²SCAN and HSE06, on an earlier build. HSE06 relaxed those starts. To find two states that a downhill path joins, one charge's structure is then given the other charge and relaxed. Each method relaxed both states at those spins, and followed each along the line through the minima, with closed shells kept unpolarised. Lower electronic states were searched for at both minima's structures, and not at the other points. The points take a looser SCF tolerance than the default, which moved a test's energy by under 0.2 meV. Where the carrier leaves its orbital on the defect, the difference of the two curves is extended as a straight line. Levels have Kumagai and Oba's correction (Phys. Rev. B 89, 195205), and count from that method's own band edges. The ions beyond the cell are added, as a second vibration that a point charge displaces, to the relaxation energies, Huang–Rhys factors, light, barriers and cross-sections. Cross-sections follow Alkauskas, Yan and Van de Walle (Phys. Rev. B 90, 075202), on each method's anharmonic curves. All take HSE06's electron–phonon coupling with the bands within 26 meV of the edge, uncorrected for the cell's charge, and a point charge's Sommerfeld factor at HSE06's harmonic mean mass. That analysis is by our own code. There is no spin–orbit coupling, dispersion term, vibrational entropy or narrowing of the gap by vibrations.", "lab_check": {"result": "This kind missed most of the marks that were set before it was compared with measurements. Only its levels passed. The figures are HSE06's, mostly for Si, Ge and GaN, and no gate oxide or silicon nitride was checked.", "levels": "Passed in HSE06 and DD-r²SCAN, and missed in the other two. 55 of 57 were found, and missed by 0.13 eV on average (10% of the gap), and by up to 0.67. DD-r²SCAN's missed by 0.13, HISS's by 0.18 and r²SCAN's by 0.28. Differences within a host missed by 0.14 eV, which is 90% of their mean size, though those over 0.2 eV had the right sign in 93% of pairs. The only three in oxides (Ga₂O₃ and ZnO) were all about 0.4 eV too shallow (34 to 71% of their depth). HSE06's gaps of GaN and AlN are 8% too narrow, and the other hybrids' 5 to 16% too wide. Oxides' gaps may be further off.", "relaxation_energies": "Missed. 20 were too large by 0.17 eV on average (53% of the measured mean), as an offset and not a factor, and the other hybrids' were larger still. In GaN about 0.07 eV of that comes from how the measured ones are defined. Changes within a host were good to 28%, and those over 0.1 eV had the right sign in 96% of pairs. Ten phonon energies were 37% too low, largely as they leave out the ions beyond the cell.", "light": "Missed. All 16 energies were too low, by 0.45 eV on average (17%; DD-r²SCAN's missed by 12% and HISS's by 11%) and by up to 1.3 in ZnO, though changes over 0.2 eV within a host all had the right sign. Ten widths in GaN were within 11% on average, but their order was unreliable.", "cross_sections": "Missed badly. 30 of 44 got a value. The 16 that release under three times their relaxation energy were off by a median factor of 10, and by up to 10⁵. The other 14 were off by a median factor of about 6,000, and by up to 10¹⁰ or more, nearly all too low, as were all 7 at attractive centres.", "barriers": "Missed. The cross-sections' own had a value for only 11, which missed by 0.02 eV on average, or as much as their size. Of the 16 classical barriers on the curves, 8 were under 0.1 eV, and the rest were 0.12 to 2.3 eV. So a high barrier or a small cross-section here doesn't show that the real capture is slow."}, "known_error": "A random sample, of 69 levels of 25 defects, was repeated in HSE06 in a cell about twice as large, at one k-point. In gaps over 2 eV the levels moved by 0.3% of the gap on average, the relaxation energies by 1.5% of their mean and the barriers by 5% of theirs. In narrower gaps those were 1.3%, 7% and 27%, the last mostly in a few cases. Cross-sections typically moved under twofold, but at worst by over 10⁵ (in Ge). By the later, fuller set of those repeats, about one in nine distances between the minima, and one in seven Huang–Rhys factors, moved by 10% or more. Searching 26 crossings in all coordinates changed their barriers by about 20% of their mean, and lowered 5 by over 0.1 eV. In a small cell, VASP's HSE06 repeated 172 sums of the two relaxation energies to 0.3% of their mean in the wider gaps, and to 0.5% in the narrower. In one more it ended in another electronic state, and was 55% higher. A barrier that rests on an extended curve is rough. Searching 61 defects again, with three times the random moves, found a lower state at 7 of their 183 stable charges (4%).", "definitions": "Q is the mass-weighted distance along the straight line from the higher charge's minimum (x = 0) to the lower's (x = 1). A charge's relaxation energy is its energy at the other's structure above its own minimum. Its phonon energy is from the cell's curvature along Q about that minimum, and its Huang–Rhys factor counts the phonons in its relaxation. A barrier on the curves is the least classical energy at which the two states meet, with the carrier at its band's edge. Tunnelling or a crossing off the line can make a real activation energy far lower, and a repulsive centre's field adds to it. Marcus's is (released − λ)²/4λ, for the mean relaxation energy λ, where the two are within twofold. A capture is inverted if it releases more than the final charge's relaxation energy. Light's energies are vertical ones, between the level and that band's edge. They're given where they lie in the gap and both charges keep the carrier on the defect, and don't show that it glows. A width is at half height, for a Gaussian. It takes one vibration along the line for all those in the cell, and so is narrower than they would give wherever soft and stiff ones both take part. A cross-section is for direct capture by many phonons alone, into one final structure, and is the coefficient over √(3kT/m), with the density-of-states mass. It leaves out capture through excited or hydrogen-like states, other vibrations, Auger capture and light, so a real one can be far larger. The carrier is taken to be in its band, though many oxides trap holes by themselves. A host's atom between the sites, with an empty site beside it, has sometimes just swung aside by about 1 Å, with its bonds whole. A small v is a vacancy.", "notes_with_values_in_HSE06_unless_they_name_another_method": ["In this host HSE06 traps a hole with no defect, about 0.35 eV from its band's edge. So a defect binds one only by as much as its level is deeper than that.", "Some of these results are doubtful; see the notes after them."], "band_gap_eV": {"HSE06": 5.62, "DD-r²SCAN": 6.33, "HISS": 6.49, "r²SCAN": 4.47}, "level_above_valence_band_eV": {"HSE06": 1.97, "DD-r²SCAN": 2.1, "HISS": 2.53, "r²SCAN": 0.93}, "distance_between_the_minima_u½Å": {"HSE06": 4.11, "DD-r²SCAN": 4.22, "HISS": 4.32, "r²SCAN": 4.17}, "longest_move_of_an_atom_Å": {"HSE06": 0.63, "DD-r²SCAN": 0.64, "HISS": 0.67, "r²SCAN": 0.62}, "part_of_each_relaxation_energy_from_ions_beyond_the_cell_eV": 0.29, "states": [{"charge": 0, "net_spin_μB": 0, "structure_in_HSE06": "One O lies between the sites, with 1 O at 1.46 Å, 1 Al at 1.87 Å and 1 Hf at 2.31 Å. One Al lies on a 7-fold site of Zr, with 5 O at 1.84 to 2.35 Å. One Al lies 0.48 Å from a 7-fold site of Zr, with 6 O at 1.82 to 2.29 Å. A 3-fold site of O is empty, 1.05 Å from the O, 2.30 Å from the Al and 2.45 Å from the Al.", "relaxation_is_a_rough_one_from_an_extended_curve_in": "r²SCAN", "relaxation_energy_eV": {"HSE06": 2.72, "DD-r²SCAN": 2.8, "HISS": 3.52, "r²SCAN": 1.72}, "phonon_energy_meV": {"HSE06": 67, "DD-r²SCAN": 67, "HISS": 74, "r²SCAN": 60}, "Huang_Rhys_factor": {"HSE06": 40.0, "DD-r²SCAN": 41.0, "HISS": 47.0, "r²SCAN": 27.0}}, {"charge": -1, "net_spin_μB": 1, "structure_in_HSE06": "One Al lies on a 7-fold site of Zr, with 5 O at 1.86 to 2.21 Å. One Al lies 0.38 Å from a 7-fold site of Zr, with 6 O at 1.87 to 2.04 Å. Those two atoms are 4.00 Å apart.", "relaxation_is_a_rough_one_from_an_extended_curve_in": "HSE06, DD-r²SCAN, HISS and r²SCAN", "relaxation_energy_eV": {"HSE06": 4.09, "DD-r²SCAN": 4.27, "HISS": 4.64, "r²SCAN": 3.75}, "phonon_energy_meV": {"HSE06": 32, "DD-r²SCAN": 32, "HISS": 33, "r²SCAN": 30}, "Huang_Rhys_factor": {"HSE06": 120.0, "DD-r²SCAN": 130.0, "HISS": 140.0, "r²SCAN": 120.0}}], "electron_capture": {"reaction": "Al_Zr–Al_Zr(0) + e⁻ → Al_Zr–Al_Zr(-1)", "centre": "neutral", "energy_released_eV": {"HSE06": 3.65, "DD-r²SCAN": 4.23, "HISS": 3.96, "r²SCAN": 3.54}, "barrier_rests_on_an_extended_curve_in": "HSE06, DD-r²SCAN, HISS and r²SCAN", "barrier_on_the_curves_eV": {"HSE06": 0.02, "DD-r²SCAN": 0.0, "HISS": 0.03, "r²SCAN": 0.0}, "Marcus's_barrier_eV": {"HSE06": 0.0, "DD-r²SCAN": 0.03, "HISS": 0.0}, "no_cross_section": "No usable electron–phonon coupling was obtained."}, "hole_capture": {"reaction": "Al_Zr–Al_Zr(-1) + h⁺ → Al_Zr–Al_Zr(0)", "centre": "attractive", "energy_released_eV": {"HSE06": 1.97, "DD-r²SCAN": 2.1, "HISS": 2.53, "r²SCAN": 0.93}, "Marcus's_barrier_eV": {"HSE06": 0.15, "DD-r²SCAN": 0.15, "HISS": 0.15}, "no_cross_section": "No usable electron–phonon coupling was obtained."}, "agreement_between_methods": {"the_level_lies": {"in the gap's lower half": "HSE06, DD-r²SCAN, HISS and r²SCAN"}, "the_lower_barrier_on_the_curves_is": {"the electron's": "HSE06, DD-r²SCAN, HISS and r²SCAN"}, "the_electron's_capture_is": {"not inverted": "HSE06, DD-r²SCAN, HISS and r²SCAN"}, "the_hole's_capture_is": {"not inverted": "HSE06, DD-r²SCAN, HISS and r²SCAN"}, "range_of_λ_among_the_hybrids_as_percent_of_its_mean": 18}, "atoms_in_HSE06": {"orbital_that_takes_the_carrier": "By Löwdin's projections at x = 0.5 and one k-point, which can make like atoms differ, it has 48% on O1 (mostly p) and 36% on O2 (mostly p), and 2% on the half of the atoms that is furthest from the defect.", "bonds_and_near_distances_that_change_most_Å_from_0_to_-1": ["O2–O1 1.459 → 2.247", "O2–Al2 2.289 → 2.040", "Hf1–O2 2.944 → 3.188", "O11–Al1 2.346 → 2.210", "O2–Zr1 2.163 → 2.040", "O3–Al2 1.820 → 1.932"], "columns": "atom | place at x = 0, in Å from the defect's middle | move to x = 1, in Å | moments at x = 0 and 1, in μB | Bader charges likewise", "nearest_atoms": ["O1 | -0.93 -0.09 -0.53 | 0.63 0.00 -0.01 | 0.00 0.70 | -0.80 -1.00", "Al1 | 1.93 1.30 0.41 | -0.09 0.01 0.05 | 0.00 0.01 | 2.58 2.58", "Al2 | -1.02 -1.57 0.60 | -0.07 0.15 -0.10 | 0.00 0.01 | 2.59 2.59", "O2 | -2.38 -0.17 -0.58 | -0.14 -0.15 0.14 | 0.00 0.20 | -0.80 -1.31", "O3 | 0.41 -2.35 1.42 | -0.03 0.03 -0.04 | 0.00 0.00 | -1.50 -1.48", "O4 | 2.57 -0.18 -0.47 | -0.03 0.03 0.02 | 0.00 0.03 | -1.51 -1.50", "O5 | 3.12 2.29 1.41 | -0.01 0.00 -0.02 | 0.00 0.00 | -1.50 -1.50", "O6 | -2.14 -2.70 1.57 | -0.01 0.05 -0.03 | 0.00 0.00 | -1.48 -1.46", "O7 | 1.20 0.35 1.85 | 0.02 0.01 0.09 | 0.00 0.00 | -1.49 -1.48", "O8 | 0.89 2.23 -0.89 | 0.05 0.09 -0.02 | 0.00 0.01 | -1.52 -1.51", "O9 | -1.42 -0.39 2.05 | 0.00 0.04 0.01 | 0.00 0.00 | -1.47 -1.47", "O10 | -1.80 -2.60 -0.91 | 0.03 -0.03 -0.03 | 0.00 0.00 | -1.48 -1.47", "Hf1 | -0.54 1.33 -2.31 | 0.06 -0.04 0.05 | 0.00 0.01 | 2.78 2.79", "O11 | 0.52 2.76 1.59 | 0.01 -0.05 -0.04 | 0.00 0.00 | -1.39 -1.42", "Zr1 | -3.50 1.47 0.29 | 0.04 -0.11 -0.03 | 0.00 0.01 | 2.74 2.74"]}, "curves_in_HSE06": {"columns": "x | Q in u½Å | the cell's energy in eV above its own minimum, of Al_Zr–Al_Zr(0) | of Al_Zr–Al_Zr(-1). Brackets mark a point that the curve leaves out, as one charge's electrons are changing their state there or before it, and a dash one that wasn't obtained.", "points": ["-0.41 | -1.70 | 2.660 | –", "-0.33 | -1.35 | 1.450 | –", "-0.23 | -0.96 | 0.636 | –", "-0.15 | -0.62 | 0.235 | (3.931)", "0.00 | 0.00 | 0.000 | (3.502)", "0.17 | 0.69 | 0.193 | 2.467", "0.33 | 1.37 | 0.630 | 1.415", "0.50 | 2.06 | 1.161 | 0.702", "0.67 | 2.74 | 1.679 | 0.277", "0.83 | 3.43 | 2.110 | 0.062", "1.00 | 4.11 | 2.435 | 0.000", "1.24 | 5.12 | (2.769) | 0.106", "1.59 | 6.56 | (3.233) | 0.563", "1.96 | 8.05 | – | 1.430", "2.28 | 9.38 | – | 2.674"]}, "host_crystal": {"primitive_cell_Å": ["0.0000 5.0511 0.0000", "-0.0077 0.0000 5.0781", "5.2654 0.0000 -0.0080"], "supercell_matrix": [[-2, 1, -1], [1, -2, -1], [-1, -2, 1]], "nearest_image_Å": 12.5, "means_over_directions_in_r²SCAN": {"optical_permittivity": 4.88, "static_permittivity": 23.6, "mean_longitudinal_optical_phonon_meV": 83}, "masses_of_one_band_and_valley_in_HSE06": {"electron": {"density_of_states": 1.8, "harmonic_mean": 1.8}, "hole": {"density_of_states": 2.5, "harmonic_mean": 1.7}}}, "notes_on_the_results": {"notes_with_values_in_HSE06_unless_they_name_another_method": ["At the other charge's structure Al_Zr–Al_Zr(0) has a lower electronic state than the one whose values are given: by 0.52 eV in HSE06 (net spin 2 μB), 0.70 eV in DD-r²SCAN (net spin 2 μB) and 0.89 eV in HISS (net spin 2 μB).", "Al_Zr–Al_Zr(-1) is never the lowest charge (a negative U), by at least 0.32 eV: 0 and -2 are equal at 1.65 eV from the valence band's edge.", "In HSE06, DD-r²SCAN, HISS and r²SCAN an atom moves by over 0.6 Å, so one straight vibration describes the change only roughly."]}, "run_times": ["HSE06 relaxation and search for lower electronic states in our DFT code, 3 runs (144 atoms): 33 to 40 s each on one H100.", "HSE06 in our DFT code: both charges' relaxations, the points of both curves, and the searches for lower electronic states (144 atoms): 288 s on one H100.", "HSE06 relaxation of the perfect supercell, and band edges in the primitive cell, in our DFT code (144 atoms): 24 s on one H200.", "HSE06 electron–phonon couplings with the band edges in our DFT code (144 atoms): 61 s on one H100.", "DD-r²SCAN in our DFT code: both charges' relaxations, the points of both curves, and the searches for lower electronic states (144 atoms): 384 s on one H100.", "DD-r²SCAN relaxation of the perfect supercell, and band edges in the primitive cell, in our DFT code (144 atoms): 24 s on one H200.", "HISS in our DFT code: both charges' relaxations, the points of both curves, and the searches for lower electronic states (144 atoms): 488 s on one H100.", "HISS relaxation of the perfect supercell, and band edges in the primitive cell, in our DFT code (144 atoms): 34 s on one H200.", "r²SCAN in our DFT code: both charges' relaxations, the points of both curves, and the searches for lower electronic states (144 atoms): 1,096 s on 32 vCPUs (Intel Xeon 6975P-C).", "r²SCAN relaxation of the perfect supercell, and band edges in the primitive cell, in our DFT code (144 atoms): 17 s on 32 vCPUs (AMD EPYC)."]}